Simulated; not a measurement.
{"formula": "CaMn2O2(PO4)2", "space_group": "Fddd", "property": "magnetic ordering temperature, exchange couplings and magnons", "method": {"name": "r²SCAN+U (U = 1.7 eV on Mn) fit to collinear orders' energies, with a classical Monte Carlo", "program": "The DFT code and UppASD 6.0.2", "known_error": "On oxides and fluorides with a U it was mostly too low, and came within a quarter of the measured ordering temperature for 7 of 9 in our first test but only 1 of 11 in a second, where it gave 0.1 to 2 times the measured one, and it was far too high for a ferromagnetic iodide."}, "notes": ["These values belong to the calculated collinear order, which may well not be the real one, and another order would have others.", "The couplings are from the energies of collinear orders, with the relaxed crystal held. 14 runs were made, in cells of up to 60 atoms. The k-meshes have 32 to 63 points.", "The model leaves out anisotropy, which can hold a collinear order against a small gain.", "The Curie–Weiss temperature is much rougher than an ordering temperature, and can have the wrong sign where couplings compete.", "A coupling's neighbours are the number of such pairs that an atom of its first site has, on average.", "With the same couplings, quantum spins S would have mean-field and Curie–Weiss temperatures (S + 1)/S times as large as these classical ones.", "With a U the couplings and magnons may still be too strong. Classical spins order too low, which can hide that in the temperature.", "The remaining notes are on the crystal's structure and ground state.", "In our tests on oxides, the gap in r²SCAN with a U missed measured ones by 0.5 eV on average, and was about as often too wide as too narrow.", "r²SCAN+U can choose the wrong magnetic order, or give one to a crystal that really has none."], "caution": "Some of these results are doubtful; see the notes after them.", "values": {"neel_temperature_K": null, "mean_field_temperature_K": null, "curie_weiss_temperature_K": -289, "model_keeps_the_order": false, "magnon_bandwidth_meV": null, "mean_spins_with_what_they_induce_μB": {"Mn": 3.0}, "chief_couplings": [{"pair": "Mn–Mn", "distance_Å": 3.33, "neighbours": 2, "spins": "opposed", "J_meV": -33.4}, {"pair": "Mn–Mn", "distance_Å": 4.33, "neighbours": 2, "spins": "opposed", "J_meV": -0.4}, {"pair": "Mn–Mn", "distance_Å": 4.86, "neighbours": 2, "spins": "parallel", "J_meV": -0.46}, {"pair": "Mn–Mn", "distance_Å": 6.01, "neighbours": 4, "spins": "parallel", "J_meV": 0.15}, {"pair": "Mn–Mn", "distance_Å": 6.67, "neighbours": 2, "spins": "parallel", "J_meV": -3.3}]}, "structure": {"origin_choice": 2, "cell": {"a": 7.072, "b": 11.303, "c": 15.801}, "sites": [["Ca", "8a", 0.125, 0.125, 0.125], ["Mn", "16d", 0.5, 0.5, 0.5], ["P", "16g", 0.125, 0.125, 0.3351], ["O", "16g", 0.125, 0.125, 0.5401], ["O", "32h", 0.0481, 0.3667, 0.5265], ["O", "32h", 0.1133, 0.015, 0.8576]], "relaxed_in": "r²SCAN+U (U = 1.7 eV on Mn)", "starting_structure": "a calculated one from the Materials Project"}, "ground_state": {"method": "r²SCAN+U", "program": "dft", "energy_above_hull_meV_per_atom": 90, "magnetic_order": "antiferromagnetic"}, "notes_on_the_results": {"notes": ["They are fitted to E = −Σ J e·e over pairs of unit vectors, so a positive J favours parallel spins. There are 7 couplings, out to 6.7 Å, which take in those of longer bonds. Of the couplings, 2 are too small to tell from none, and taken as none. The fit has no separate term for one bond within that reach, at 6.67 Å, so its coupling is either missing or taken in by others. The fit misses the energies by 0.28 meV per spin, where those energies span 68 meV per spin.", "All of one atom's couplings add up to: Mn +60.7 meV. In such a sum each counts as positive where it favours this order. In the model, parallel spins lie 68 meV per spin above this order, with the structure held.", "Cooled in UppASD, the model ends in a spiral or canted state, 6.3 meV per spin below this order. That gain is 17.1% of the cooled state's energy. In that state the Mn–Mn pairs at 4.86 Å that are parallel in this order have a mean cosine of 0.00, and the Mn–Mn pairs at 6.67 Å that are parallel in this order have a mean cosine of −0.95.", "In a classical Monte Carlo (UppASD) the cooled state orders at 74 K, against 284 K in mean field. Since that state isn't the collinear order that was calculated, neither of its temperatures is given as a value. In one direction its order has next to no stiffness, since its layers or chains are hardly coupled or since couplings cancel, and a lone layer or chain of such spins never quite orders. So the Monte Carlo's figure is only an estimate: the temperature at which the order spreads across the finite sample that was simulated, or across one of its layers. Whether and where the real crystal orders would depend on its anisotropy and on quantum fluctuations, which are left out."]}, "run_times": {"this_property": ["r²SCAN+U single point, 14 runs (spin-polarised): from 14 s (30 atoms, 63 k-points) to 62 s (60 atoms, 32 k-points) on 16 vCPUs (AMD EPYC), summing to 8.1 min.", "UppASD, classical Heisenberg Monte Carlo temperature scan with the model's ground state (4 spins and 24 couplings per cell, supercells of some thousands of spins): 84 s on 16 vCPUs (AMD EPYC).", "Together these used 2.5 vCPU-hours."]}}